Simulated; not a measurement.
{"material": "amorphous Ti₆₅Hf₃₅ oxide", "nominal_atomic_percent": {"Hf": 11.67, "O": 66.67, "Ti": 21.67}, "how_its_cells_were_made": "The learned potential PET-MAD-S 1.6 cooled 6 melts of about 102 atoms (starting temperature 3700 to 4100 K) at 82 to 90 K/ps, with its pressure corrected to DFT's, to 45% of their starting temperature, and then to 300 K in a few ps. VASP, in r²SCAN+rVV10 without spin, then relaxed each glass's atoms and volume at 0 K. Springs kept the hot anions from pairing. So fast a quench leaves more disorder than a real glass has, and the composition may really crystallise or unmix.", "cells": 6, "density": {"method": "The volume that VASP's r²SCAN+rVV10 gave after the learned potential's quench.", "known_error": "It was 4% from the measured density (root mean square) in 45 oxide glasses and dense films.", "g_per_cm3": 6.01}, "thermal_conductivity": {"method": "Calculated by the harmonic theory of Allen and Feldman, in r²SCAN+rVV10 without spin, by our plane-wave PAW DFT code. That relaxed each cell's atoms again at its volume, to 0.003 eV/Å, and found its force constants by perturbation theory, at 500 eV and Γ. They were interpolated to 4×4×4 wavevectors, with the long-ranged forces of the Born charges. A mode's diffusivity sums its couplings to the others by the heat flux, and we gave that sum's delta function a Gaussian's standard deviation of 1.2 meV, which is four spacings of the lower half of the modes. The modes have Bose–Einstein statistics, and the structure is frozen at every temperature. Anharmonicity, the long free paths of sound waves, any electrons' heat and a film's interfaces are left out.", "known_error": "It usually reads low, and it failed its check on films. For about 55 bulk oxide glasses at room temperature, it gave a median 0.8 of the measured value, and 0.65 to 1.1 for eight in ten. About a quarter of those were measured as diffusivities, which we multiplied by our own heat capacities. For 19 oxide and nitride films the median was 0.8 too, but that range was 0.5 to 1.6, and it predicted the changes between one laboratory's films no better than assuming none. In–Zn and In–Ga–Zn oxides read 0.45 to 0.75, and no oxide of Hf or Zr could be checked. Other temperatures are nearly unchecked, and the cold values can be much lower still, as Si₃N₄'s was at 100 K.", "numerical_tests": "In tests on three to fourteen oxide cells each, other k-points, a higher cutoff or HSE06 moved the value at 300 K by under 2%. Twice the atoms moved Al₂O₃'s by 2%, and SiO₂'s by −1 ± 8%. VASP's force constants, with our own sum, agreed within 3% in two cells.", "cautions": ["Some of these results are doubtful; see the notes after them."], "at_300_k_w_per_m_k": 0.991, "its_standard_error_over_the_cells": 0.02, "by_cell_at_300_k_w_per_m_k": {"1": 0.937, "2": 1.03, "3": 0.983, "4": 1.05, "5": 0.985, "6": 0.963}, "thermal_diffusivity_at_300_k_mm2_per_s": 0.377, "by_temperature_w_per_m_k": {"100 K": 0.439, "150 K": 0.641, "200 K": 0.795, "250 K": 0.908, "300 K": 0.991, "400 K": 1.1, "500 K": 1.16, "600 K": 1.19}, "notes_on_the_results": {"cautions": ["In cells 2 and 4, some interpolated modes away from Γ are imaginary, and are left out.", "In cell 4, halving or doubling the Gaussian changes the value at 100 K by 14%."]}}, "minimum_thermal_conductivity": {"method": "Cahill and Pohl's formula, for comparison, with the speeds of sound from Voigt's averages of VASP's r²SCAN+rVV10 elastic constants. For those a learned potential proposed how the ions follow a strain.", "known_error": "For about 75 oxides and nitrides, the value at 300 K was a median 1.0 times the measured one, and 0.7 to 1.6 for eight in ten. Such cells' Young's moduli average about a fifth under the measured ones, so the speeds are probably a tenth low.", "longitudinal_and_transverse_speeds_km_per_s": [5.53, 2.85], "at_300_k_w_per_m_k": 1.1, "at_high_temperature_w_per_m_k": 1.2}, "thermodynamics": {"method": "Our harmonic sums over the same r²SCAN+rVV10 modes of our DFT code, at constant volume.", "known_error": "They weren't checked against measurements. They leave out anharmonicity, expansion, the glass transition and the configurational entropy.", "heat_capacity_j_per_g_k": {"100 K": 0.164, "150 K": 0.26, "200 K": 0.337, "250 K": 0.395, "300 K": 0.438, "400 K": 0.493, "500 K": 0.525, "600 K": 0.545}, "vibrational_entropy_at_300_k_j_per_k_and_mole_of_atoms": 18.0, "zero_point_energy_mev_per_atom": 72.7}, "vibrations": {"method": "Our sums over the same harmonic r²SCAN+rVV10 modes and Allen–Feldman diffusivities of our DFT code, with the cells pooled. A participation ratio is 1 where all atoms share a mode's energy equally.", "known_error": "They weren't checked against measurements. In four cells of various glasses, VASP's wavenumbers agreed within about 5 cm⁻¹ (root mean square). So small a cell describes the lowest band poorly, and overstates a localised mode's participation ratio.", "columns": ["per cent of the modes", "their mean diffusivity in mm²/s", "per cent of the conductivity at 300 K", "their mean participation ratio at Γ", "per cent of the infrared intensity at Γ, by the Born charges of every cell"], "by_wavenumber_per_cm": {"0 to 50": [1.2, 1.164, 4.9, 0.16, 0.1], "50 to 100": [5.6, 0.536, 10.7, 0.19, 0.5], "100 to 150": [7.9, 0.42, 11.6, 0.27, 1.5], "150 to 200": [8.0, 0.399, 10.9, 0.4, 3.0], "200 to 250": [8.2, 0.384, 10.3, 0.43, 5.6], "250 to 300": [8.5, 0.367, 9.8, 0.44, 9.0], "300 to 350": [7.9, 0.357, 8.3, 0.44, 10.2], "350 to 400": [7.8, 0.334, 7.3, 0.42, 10.8], "400 to 450": [7.4, 0.304, 5.8, 0.4, 9.7], "450 to 500": [7.1, 0.294, 5.0, 0.38, 11.1], "500 to 550": [6.4, 0.299, 4.2, 0.36, 9.6], "550 to 600": [5.6, 0.281, 3.1, 0.32, 8.4], "600 to 650": [4.8, 0.289, 2.5, 0.32, 7.7], "650 to 700": [3.0, 0.279, 1.3, 0.29, 4.3], "700 to 750": [2.7, 0.355, 1.4, 0.3, 2.3], "750 to 800": [2.9, 0.352, 1.3, 0.28, 2.3], "800 to 850": [2.7, 0.3, 0.9, 0.2, 1.7], "850 to 900": [1.7, 0.249, 0.4, 0.13, 1.7], "900 to 950": [0.6, 0.225, 0.1, 0.07, 0.6]}}, "dielectric_response": {"method": "Perturbation theory in r²SCAN+rVV10 by our DFT code, on a shifted 2×2×2 mesh, with the ions' part from the harmonic modes at Γ. One soft mode can dominate that part in a cell, so these are medians over every cell.", "known_error": "These weren't themselves checked against measurements. In 356 oxide cells both constants were a median 2% above those of a method in VASP, whose static constant erred by about 25% against measured oxides. That one was 1.6 to 1.8 times too high for five of nine films with much La or Zr, and only 0.4 to 0.6 of the four highest measured constants, those of Nb₂O₅, SrTa₂O₆, LaLuO₃ and a bismuth borate.", "electronic_dielectric_constant": 5.14, "static_dielectric_constant": 24.5, "mean_born_charges_e": {"Hf": 5.33, "O": -2.58, "Ti": 5.08}}, "run_times": ["r²SCAN+rVV10 relaxation, perturbation theory with a field and Allen–Feldman sums in our DFT code, 6 runs (99 to 102 atoms): 564 to 769 s each on 16 vCPUs (AMD EPYC)."]}